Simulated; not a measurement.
{"formula": "Ga4SnS7", "space_group": "Pc", "property": "an insulator's quasiparticle gap, as photoemission measures it", "method": {"name": "G₀W₀, starting from the crystal as relaxed in r²SCAN", "program": "dft", "settings": {"start": "HSE06"}, "as_run": ["G₀W₀ from HSE06, by the DFT code, on the structure that r²SCAN relaxed in the DFT code, with the screening's full dependence on frequency and without spin–orbit coupling or phonons."], "by_quantity": ["band gap, least direct gap: G₀W₀ from HSE06"], "in_general": "One step of many-body perturbation theory corrects a starting functional's band edges for screened exchange and correlation. Excitons, phonons and spin–orbit coupling, which usually lower absorption edges, are left out. Started from r²SCAN it averaged 0.1 eV above 24 simple solids' measured gaps, and started from HSE06 0.3, scattering by 0.2. From r²SCAN, shallow filled d levels left gaps too narrow, by 1.4 eV in CuCl and 0.5 in ZnO, probably partly because our basis is incomplete. The DFT code calculates the quasiparticle levels. Our own scripts extrapolate them in plane waves and k-points, interpolate the corrections onto the crystal's denser bands, and for heavy atoms may estimate spin–orbit coupling from its effect in r²SCAN."}, "notes": ["G₀W₀ from HSE06, by the DFT code, on the structure that r²SCAN relaxed in the DFT code, with the screening's full dependence on frequency and without spin–orbit coupling or phonons."], "caution": "Some of these results are doubtful; see the notes after them.", "values": {"band_gap_by_G₀W₀_from_HSE06_in_eV": 3.97, "least_direct_gap_by_G₀W₀_from_HSE06_in_eV": 4.18, "excess_of_the_least_direct_gap_over_the_band_gap_by_G₀W₀_from_HSE06_in_eV": 0.21}, "structure": {"cell": {"a": 7.31, "b": 6.42, "c": 12.515, "beta": 106.36}, "sites": [["Ga", "2a", 0, 0.0605, 0], ["Ga", "2a", 0.2491, 0.4251, 0.508], ["Ga", "2a", 0.3703, 0.2469, 0.2424], ["Ga", "2a", 0.5044, 0.0726, 0.0022], ["Sn", "2a", 0.8489, 0.3677, 0.1984], ["S", "2a", 0.0916, 0.0642, 0.1915], ["S", "2a", 0.2163, 0.2435, 0.9294], ["S", "2a", 0.3629, 0.4198, 0.6924], ["S", "2a", 0.4771, 0.2628, 0.4367], ["S", "2a", 0.6029, 0.0608, 0.1935], ["S", "2a", 0.7325, 0.2586, 0.9565], ["S", "2a", 0.9626, 0.2702, 0.4358]], "relaxed_in": "r²SCAN", "starting_structure": "a measured one from the Crystallography Open Database"}, "notes_on_the_results": {"notes": ["Band gap by G₀W₀: 3.97 eV, indirect, from the zone-boundary point k = (0.5, 0, 0) to Γ. The least direct gap is 4.18 eV, at Γ. Here k is in the reciprocal axes of the conventional cell.", "In HSE06, G₀W₀'s two edge states lie 3.25 eV apart. With bare exact exchange in place of HSE06's exchange and correlation they would lie 9.0 eV apart, so screening takes back 5.1 eV. The quasiparticles' weights Z are 0.79 at the top and 0.81 at the bottom.", "Convergence: 12 k-points, with the screening and the empty bands cut off at 100 eV, give an unconverged 3.97 eV. Extrapolating the mesh, from 4 and 12 points, changes that by −0.01 eV. Extrapolating the basis, by runs with harder PAW files and cutoffs of up to 260 eV on a coarser mesh, from r²SCAN, and by a remainder that is fitted to higher cutoffs in small cells, changes it by 0.00 eV. An edge lies between the mesh's points, where the correction is interpolated. The numerical error is about ±0.06 eV, mostly from the basis.", "Spin–orbit coupling changes r²SCAN's gap by under 0.02 eV."], "on_the_method": {"caveats": ["An edge lies between the mesh's points, where the correction is interpolated. The numerical error is about ±0.06 eV, mostly from the basis."], "uncertainty_of_the_calculation": {"band gap": "0.06 eV"}}}, "run_times": {"this_calculation": ["G₀W₀@HSE06 quasiparticle energies with their ground state (24 atoms, 4 k-points, 1,388 bands, 100 eV screening cutoff): 40 s on 16 vCPUs (AMD EPYC).", "G₀W₀@HSE06 quasiparticle energies with their ground state (24 atoms, 12 k-points, 1,388 bands, 100 eV screening cutoff): 97 s on 60 vCPUs (AMD EPYC).", "G₀W₀@r²SCAN quasiparticle energies with their ground state, 2 runs (24 atoms, 2 k-points): 30 s (1,388 bands, 100 eV screening cutoff) and 73 s (1,525 bands, 105 eV screening cutoff) on 4 vCPUs (AMD EPYC).", "G₀W₀@r²SCAN quasiparticle energies with their ground state (24 atoms, 2 k-points, 2,860 bands, 165 eV screening cutoff): 53 s on 16 vCPUs (AMD EPYC).", "G₀W₀@r²SCAN quasiparticle energies with their ground state (24 atoms, 2 k-points, 5,512 bands, 260 eV screening cutoff): 77 s on 60 vCPUs (AMD EPYC).", "r²SCAN single point with band energies (24 atoms, 24 k-points, bands at 4 k-points): 16 s on 4 vCPUs (AMD EPYC).", "r²SCAN+SOC single point with band energies (24 atoms, 24 k-points, with a search for the band edges over many further k-points): 36 s on 16 vCPUs (AMD EPYC).", "Together these used 3.6 vCPU-hours."]}}